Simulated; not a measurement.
{"formula": "C14H20N6O8S2Zn", "space_group": "P-1", "property": "band gap under pressure", "method": {"name": "r²SCAN+rVV10, from cells of slightly less and more volume with the shape and atoms relaxed, at 0 K", "program": "dft", "known_error": "In our tests of r²SCAN on nine mostly stiff crystals without moments, the gap's dE/d ln V was on average 1.0 eV from the measured one and its dE/dP 7 meV per GPa, though a soft crystal's error per GPa can be many times that."}, "notes": ["Its molecules, chains or layers are only weakly bound to one another, so the modulus, and any slope per GPa, is rough.", "The remaining notes are on the crystal's structure and ground state.", "In a crystal of molecules, the gap in r²SCAN+rVV10 was typically 35 to 45% narrower than by G₀W₀ in our tests."], "caution": "Some of these results are doubtful; see the notes after them.", "values": {"gap_slope_with_pressure_meV_per_GPa": -20.8, "gap_slope_with_log_volume_eV": 0.3, "least_direct_gap_slope_with_log_volume_eV": 0.29, "hydrostatic_bulk_modulus_GPa": 14.3}, "structure": {"cell": {"a": 6.86, "b": 7.83, "c": 9.516, "alpha": 92.02, "beta": 90.33, "gamma": 104.99}, "sites": [["Zn", "1a", 0, 0, 0], ["C", "2i", 0.0849, 0.3423, 0.8532], ["C", "2i", 0.109, 0.1116, 0.7035], ["C", "2i", 0.1429, 0.4644, 0.7503], ["C", "2i", 0.169, 0.2236, 0.594], ["C", "2i", 0.1872, 0.4046, 0.6175], ["C", "2i", 0.251, 0.5274, 0.5071], ["C", "2i", 0.3363, 0.6159, 0.2983], ["O", "2i", 0.1926, 0.1826, 0.1417], ["O", "2i", 0.2376, 0.8798, 0.9459], ["O", "2i", 0.2776, 0.4656, 0.3761], ["O", "2i", 0.5032, 0.9239, 0.7328], ["N", "2i", 0.0679, 0.1693, 0.8315], ["N", "2i", 0.2889, 0.6992, 0.5138], ["N", "2i", 0.3422, 0.7564, 0.3815], ["H", "2i", 0.0515, 0.3837, 0.9579], ["H", "2i", 0.0923, 0.9704, 0.6903], ["H", "2i", 0.1526, 0.6029, 0.7739], ["H", "2i", 0.2028, 0.1718, 0.4925], ["H", "2i", 0.251, 0.3079, 0.1241], ["H", "2i", 0.2953, 0.8153, 0.0142], ["H", "2i", 0.3029, 0.1431, 0.186], ["H", "2i", 0.34, 0.9157, 0.8729], ["H", "2i", 0.4235, 0.8449, 0.6589], ["H", "2i", 0.4398, 0.9617, 0.3128], ["S", "2i", 0.3919, 0.6001, 0.1278]], "relaxed_in": "r²SCAN+rVV10", "starting_structure": "a measured one from the Crystallography Open Database"}, "ground_state": {"method": "r²SCAN+rVV10", "program": "dft", "energy_above_hull_meV_per_atom": 219, "band_gap_eV": 2.15, "magnetic_order": "none"}, "notes_on_the_results": {"notes": ["With 2% less and more volume (steps of 0.02 in ln V), and the shape and atoms relaxed, the pressure changes by +0.30 and −0.27 GPa, which is a bulk modulus of 14.3 GPa. Each 1% of volume changes a by 0.56%, b by 0.45% and c by 0.11%, and the angles too.", "The r²SCAN+rVV10 gap changes by −8 meV when squeezed and by +4 meV when stretched, so dE/d ln V is 0.30 eV and dE/dP is −20.8 meV per GPa. The two sides differ, so that slope is rough.", "The least direct gap changes by −7 meV when squeezed and by +4 meV when stretched, so its dE/d ln V is 0.29 eV and its dE/dP is −20.0 meV per GPa.", "A slope of under 1 eV in the volume is within the method's error, so even its sign is unsure.", "The remaining notes are on the crystal's structure and ground state.", "Its volume ends 6% smaller than in the measured structure from which it began. The calculation leaves out thermal and zero-point expansion."]}, "run_times": {"this_property": ["r²SCAN+rVV10 relaxation in a fixed cell, 11 runs (51 atoms, 80 k-points): from 24 s (5 steps) to 66 s (10 steps) on 16 vCPUs, summing to 7.5 min.", "r²SCAN+rVV10 single point with band energies, 3 runs (51 atoms, 24 k-points): from 8 s (bands at 44 k-points) to 9 s (bands at 52 k-points) on 16 vCPUs (AMD EPYC), summing to 26 s.", "Together these used 2.1 vCPU-hours."]}}